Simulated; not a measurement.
{"material": "monolayer GaS on Tl(0001)", "family": "contacts to monolayer semiconductors", "design": {"channel": "GaS", "contact": "Tl", "face": null}, "system": "monolayer GaS on Tl(0001)", "channel": "GaS", "contact": "Tl", "contact_structure": "hcp", "contact_face": "(0001)", "method": "One unstrained sheet on a slab of the contact, relaxed in r²SCAN+rVV10 by our DFT code, with 0.1 eV of Gaussian smearing, from a structure that the learned potential PET-MAD had chosen and relaxed. The free sheet's HSE06 band edges, with spin–orbit shifts from r²SCAN in VASP, are placed by the electrostatic potential at the sheet's innermost atoms. The values are the cells' weighted mean.", "check_against_measurements": {"summary": "Against published spectra of 18 monolayers on clean conductors (such as those of Bruix et al.), hole barriers were 0.20 eV off (root mean square, and 0.64 at worst), and the change from one channel to another 0.13 eV off, while three monolayer transistors' electron barriers (Xing et al. and Liu et al.) were 0.16 to 0.63 eV under the calculated ones. The change from one contact to another is much less sure: in those spectra it was 0.23 eV off, no better than predicting no change (0.20), and in devices, mostly of thicker flakes that were calculated as one sheet, it was 0.34 eV off against 0.42, a gain that rests on one laboratory's series, with only 5 of 14 large calculated changes measured at half their size or more. One more measured contact gave no result, as its relaxation didn't settle. A later comparison, with one spectrum each of MoSSe, WSSe, PtTe₂, phosphorene, arsenene and PbI₂ (such as that of Sakano et al.), was worse: their hole barriers were 0.38 eV off (0.73 for phosphorene), and a change of channel 0.41 eV, against 0.73 for predicting none. Beyond those, only the dichalcogenides of Mo and W, PtSe₂, InSe and GaSe were compared. The other properties, the metallic compounds and most of the other contacts weren't.", "properties": {"electron barrier": {"bar": "missed, with an error of 0.23 eV in a change of contact in spectra, against 0.20 for predicting no change, though it met the bar in devices and, over all the spectra, for a change of channel", "least_change_taken_as_resolved": "0.45 eV"}, "hole barrier": {"bar": "missed, with an error of 0.23 eV in a change of contact in spectra, against 0.20 for predicting no change, though it met the bar in devices and, over all the spectra, for a change of channel", "least_change_taken_as_resolved": "0.45 eV"}}, "failed": {"a barrier's change between two contacts, against spectra": "an error in a change of 0.23 eV, against a bar of 0.40 and 0.20 for predicting no change, though it beat that against devices"}}, "limits": "This is an ideal, clean and static contact to an undoped sheet, unlike a metal that is evaporated straight onto one. The free sheet's edges are moved rigidly, which leaves out the contact's screening of the gap and the mixing of their states. Barriers read from transistors can be far lower. Only pure Fe, Co and Ni have spin, and no charge density wave is looked for, though a contact's free top layer can relax into one. The sheet can shift one thin slab's work function by up to about 0.3 eV.", "definitions": "The electron barrier is the sheet's conduction edge less the Fermi level, and the hole barrier the Fermi level less its valence edge. The spacing is between the two facing planes of atoms. The work of separation parts the two without letting either relax.", "free_sheet": {"structure": "GaSe type", "lattice_A": [3.576, 3.576], "ionisation_energy_eV": 6.808, "electron_affinity_eV": 3.534}, "values": {"electron_barrier_eV": 0.314, "hole_barrier_eV": 2.96, "work_function_of_slab_underside_eV": 3.622, "vacuum_level_change_on_adding_sheet_eV": 0.238, "rigid_work_of_separation_J_per_m2": 0.331, "spacing_between_outer_planes_A": 3.175}, "cells": [{"contact_thickness": "4 planes", "contact_strains": [0.0194, 0.0194], "area_A2": 11.07, "weight": 0.5, "values": {"electron_barrier_eV": 0.314, "hole_barrier_eV": 2.96, "work_function_of_slab_underside_eV": 3.715, "vacuum_level_change_on_adding_sheet_eV": 0.145, "rigid_work_of_separation_J_per_m2": 0.299, "spacing_between_outer_planes_A": 3.276}, "largest_force_eV_per_A": 0.018, "structure_from_learned_potential": {"cell_A": [[3.576, 0.0, 0.0], [-1.788, 3.097, 0.0], [0.0, 0.0, 30.002]], "symbols": ["Ga", "Ga", "S", "S", "Tl", "Tl", "Tl", "Tl"], "positions_A": [[1.182, 2.746, 21.928], [1.18, 2.744, 19.477], [1.182, 4.811, 23.002], [1.179, 4.808, 18.368], [0.151, 0.12, 15.197], [0.0, 2.065, 12.394], [0.0, 0.0, 9.737], [0.0, 2.065, 7.0]]}, "structure_after_dft": {"cell_A": [[3.576, 0.0, 0.0], [-1.788, 3.097, 0.0], [0.0, 0.0, 30.002]], "symbols": ["Ga", "Ga", "S", "S", "Tl", "Tl", "Tl", "Tl"], "positions_A": [[1.111, 2.702, 21.894], [1.104, 2.698, 19.459], [1.111, 4.766, 22.967], [1.104, 4.762, 18.374], [0.049, 0.02, 15.098], [0.0, 2.065, 12.442], [0.0, 0.0, 10.003], [0.0, 2.065, 7.346]]}}, {"contact_thickness": "5 planes", "contact_strains": [0.0194, 0.0194], "area_A2": 11.07, "weight": 0.5, "values": {"electron_barrier_eV": 0.314, "hole_barrier_eV": 2.96, "work_function_of_slab_underside_eV": 3.529, "vacuum_level_change_on_adding_sheet_eV": 0.332, "rigid_work_of_separation_J_per_m2": 0.364, "spacing_between_outer_planes_A": 3.075}, "largest_force_eV_per_A": 0.004, "structure_from_learned_potential": {"cell_A": [[3.576, 0.0, 0.0], [-1.788, 3.097, 0.0], [0.0, 0.0, 32.662]], "symbols": ["Ga", "Ga", "S", "S", "Tl", "Tl", "Tl", "Tl", "Tl"], "positions_A": [[1.828, -0.852, 24.585], [1.833, -0.849, 22.132], [1.828, 1.214, 25.662], [1.834, 1.216, 21.021], [-0.201, 0.105, 17.928], [0.0, 2.065, 15.131], [0.0, 0.0, 12.447], [0.0, 2.065, 9.76], [0.0, 0.0, 7.0]]}, "structure_after_dft": {"cell_A": [[3.576, 0.0, 0.0], [-1.788, 3.097, 0.0], [0.0, 0.0, 32.662]], "symbols": ["Ga", "Ga", "S", "S", "Tl", "Tl", "Tl", "Tl", "Tl"], "positions_A": [[1.83, -0.857, 24.431], [1.83, -0.862, 21.996], [1.83, 1.208, 25.504], [1.83, 1.203, 20.903], [0.015, 0.038, 17.828], [0.0, 2.065, 15.102], [0.0, 0.0, 12.577], [0.0, 2.065, 10.054], [0.0, 0.0, 7.342]]}}], "run_times": ["starting structure from the learned potential PET-MAD, 2 runs (8 to 9 atoms): 20 to 24 s each on 16 vCPUs (AMD EPYC).", "r²SCAN+rVV10 relaxation in our DFT code, 2 runs (8 to 9 atoms): 43 to 77 s each on 16 vCPUs (AMD EPYC).", "r²SCAN+rVV10 single point in our DFT code, 2 runs (8 to 9 atoms): 35 to 48 s each on 16 vCPUs (Intel Xeon).", "r²SCAN+rVV10 single points on the whole and its two parts in our DFT code, 2 runs (8 to 9 atoms): 26 to 31 s each on 16 vCPUs (AMD EPYC)."]}